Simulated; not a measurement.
{"material": "Hf0.5Zr0.5O2 with Sc on 6.25% of the cation sites and compensating vacancies on 1.56% of the O sites, as a (111) film at 0% biaxial strain", "series": ["Hf0.5Zr0.5O2 with 2 X on cation sites and 1 anion vacancy, in a cell of 32 formula units, as a (111) film at 0% strain: the element X changes", "Fluorite oxides with 2 Sc on cation sites and 1 anion vacancy, in a cell of 32 formula units, as a (111) film at 0% strain: the host changes", "Hf0.5Zr0.5O2 with 2n Sc on cation sites and n anion vacancies, in a cell of 32 formula units, as a (111) film at 0% strain: the number n changes", "Hf0.5Zr0.5O2 with 2 Sc on cation sites and 1 anion vacancy, in a cell of 32 formula units, as a (111) film: the strain changes"], "method": "Plane-wave PAW DFT in our DFT code, with static nuclei, in a neutral periodic cell of 32 formula units, Hf15Zr15Sc2O63. Structures were searched with the learned potential PET-MAD, which also proposed the steps, and relaxed on r²SCAN+rVV10's forces at the k-point (¼, ¼, ¼). Values in r²SCAN, PBEsol and LDA are each relaxed again in that functional, on its own lattice, and HSE06's are single points on the r²SCAN+rVV10 structures. Energies, gaps and charges are taken on four k-points that include Γ, after a search for lower electronic states, which also tries spin in the main method, and in the others if the gap is narrow. A gap is between the last filled and the first empty level there, a defect's included. The smooth cutoff is centred at 570 eV, or 510 eV in HSE06. The film is a bulk cell with no surfaces, whose plane is held at this strain from the same composition's stress-free polar phase (positive is tensile). It can stretch and shear out of that plane. The polar phase's long axis is a, its polar and spacer layers alternate along b, and its polar axis is c. Space groups are those of the pure oxides. The starting state was tested for a plateau by relaxing its atoms further, towards 0.001 eV/Å, and then its cell if they moved, and any fall of over 0.5 meV per formula unit was kept. The reversed states and any minimum on a route weren't tested so. The cations are in one fixed quasi-random arrangement. Coordinations are Hoppe's effective ones, with their weighted bond lengths. The dopants' and vacancies' sites aren't searched again in the reversed state, so it can differ in energy. Uniform reversal is a climbing elastic band on which the rows of anions along c are held in step, as is the ions' net shift along a and b. The atoms are otherwise free. A barrier is its top over the starting state. That top wasn't tested for a second unstable direction, so a lower way may lie beside it. The polarisation is half the charge that a reversal moves along c, by Berry phases. Those phases, and the images' and the reversed state's energies, are at (¼, ¼, ¼). The steepest slope is the field along c at which the band's own path would run downhill throughout. Nothing is relaxed in a field, so it only estimates the intrinsic coercive field. Real films switch by nuclei and moving walls, at lower fields. The free path holds no atoms, and its barrier depends on the cell's size. It was searched with PET-MAD, on which its way between the saddles rests. The other methods have only the saddle that is highest in the main one.", "known_errors": ["The checks against measurements give mean differences, for r²SCAN+rVV10 unless another method is named. Our marks were set beforehand. A value's is in brackets, and changes between compositions or stresses have to be within 50% of their size, with 80% going the right way.", "The polarisation by the tetragonal route, against spontaneous ones inferred from Y-doped HfO2 films: 12% off on 3 values (mark 20%). This met our marks.", "That polarisation, against √3 times the remanent one of (111) HfO2 films with Ce, Y or Zr: 2.1 times as large on 5 values (mark 20%); the changes are 46% off; 2 of 2 go the right way. This missed our marks. A remanent value counts only the part of a film that is polar and switches.", "The steepest slope of a uniform reversal's energy against its polarisation, on the route where it's least, against the coercive fields along c of (111) HfO2 films with Ce, Y or Zr: 7.7 times as large on 5 values (mark 50%). This missed our marks. Films switch by nuclei and moving walls.", "Barriers have no measured values. Other dopants weren't checked, nor the effects of vacancies or strain.", "VASP's r²SCAN+rVV10 differs by 4% on 22 barriers (of 74 meV per formula unit on average).", "In undoped crystals, on 24 barriers (of 106 meV per formula unit on average), the differences from the RPA are 5% for r²SCAN+rVV10, 7% for r²SCAN, 5% for PBEsol, 9% for LDA and 12% for HSE06.", "The free path is searched twice, the second time harder, and the lower sound one is kept. ", "Our DFT code warns that the Berry phases' mesh is coarse, but 2×2×4 k-points changed 15 polarisations by 0.3% at most.", "Another quasi-random arrangement of the dopants changed 48 uniform barriers by 11% on average, and 37 meV per formula unit at most."], "starting_state": {"r²SCAN+rVV10": {"a_b_c_A": [5.237, 5.037, 5.082], "volume_per_cation_site_A3": 33.51, "by_element": {"Sc": {"coordination": 6.2, "bond_A": 2.137, "bader_charge_e": 2.12}, "Hf": {"coordination": 6.7, "bond_A": 2.129, "bader_charge_e": 2.73}, "Zr": {"coordination": 6.7, "bond_A": 2.142, "bader_charge_e": 2.69}, "O": {"coordination": 3.4, "bond_A": 2.135, "bader_charge_e": -1.36}}, "mean_anion_shifts_from_fluorite_A": {"tetragonal_along_a": 0.34, "polar_along_c": 0.271, "antipolar_along_c": 0.269}, "mean_stress_in_the_plane_GPa": 0.1}, "gap_eV": {"r²SCAN+rVV10": 3.88, "HSE06": 5.03}}, "uniform_reversal": {"by the tetragonal structure": {"motion": "The threefold oxygens go back through their fluorite sites, and the same layers end polar.", "barrier_meV_per_formula_unit": {"r²SCAN+rVV10": 48.3, "r²SCAN": 48.6, "PBEsol": 46.2, "LDA": 42.8, "HSE06": 46.8}, "polarisation_uC_per_cm2": {"r²SCAN+rVV10": 50.1, "r²SCAN": 48.4, "PBEsol": 50.7, "LDA": 52.6}, "steepest_slope_as_a_field_there_and_back_MV_per_cm": {"r²SCAN+rVV10": [11.9, 11.2], "r²SCAN": [11.8, 11.0], "PBEsol": [11.4, 10.8], "LDA": [11.1, 10.8]}, "reversed_state's_energy_meV_per_formula_unit": {"r²SCAN+rVV10": 6.3, "r²SCAN": 6.4, "PBEsol": 5.7, "LDA": 5.6}, "r²SCAN+rVV10": {"tetragonal_minimum": "yes", "polarisation_normal_to_the_film_uC_per_cm2": 29.1, "anions'_mean_travel_against_the_cations_A": 0.543, "effective_charge_of_an_anion_over_that_travel_e": -1.96, "images": {"charge_switched_uC_per_cm2": [0.0, 6.2, 12.6, 19.6, 28.4, 36.7, 47.7, 60.2, 71.3, 79.0, 86.5, 93.4, 100.2], "energy_meV_per_formula_unit": [0.0, 6.7, 21.8, 36.9, 43.6, 40.0, 35.0, 41.6, 48.2, 43.5, 29.3, 13.5, 6.3], "largest_force_left_eV_per_A": 0.03}}, "top": {"r²SCAN+rVV10": {"a_b_c_A": [5.212, 5.066, 5.064], "angles_deg": [89.8, 90.4, 90.0], "volume_per_cation_site_A3": 33.42, "by_element": {"Sc": {"coordination": 6.0, "bond_A": 2.126, "bader_charge_e": 2.12}, "Hf": {"coordination": 6.4, "bond_A": 2.126, "bader_charge_e": 2.73}, "Zr": {"coordination": 6.4, "bond_A": 2.137, "bader_charge_e": 2.69}, "O": {"coordination": 3.3, "bond_A": 2.131, "bader_charge_e": -1.36}}, "mean_anion_shifts_from_fluorite_A": {"tetragonal_along_a": 0.282, "polar_along_c": -0.108, "antipolar_along_c": -0.084}, "mean_stress_in_the_plane_GPa": -0.4}, "gap_eV": {"r²SCAN+rVV10": 4.33, "HSE06": 5.48}}}, "with the layers changing roles": {"motion": "The spacer layers turn polar as the polar ones turn into spacers. Halfway is the Pbcn structure, or the tetragonal one where the antipolar shift vanishes.", "barrier_meV_per_formula_unit": {"r²SCAN+rVV10": 53.2, "r²SCAN": 52.6, "PBEsol": 50.8, "LDA": 48.5, "HSE06": 51.2}, "polarisation_uC_per_cm2": {"r²SCAN+rVV10": 50.1, "r²SCAN": 48.4, "PBEsol": 50.6, "LDA": 52.7}, "steepest_slope_as_a_field_there_and_back_MV_per_cm": {"r²SCAN+rVV10": [11.8, 11.4], "r²SCAN": [12.0, 10.9], "PBEsol": [11.6, 10.6], "LDA": [11.5, 10.5]}, "reversed_state's_energy_meV_per_formula_unit": {"r²SCAN+rVV10": 12.7, "r²SCAN": 12.4, "PBEsol": 13.4, "LDA": 14.6}, "antipolar_shift_near_halfway_A": {"r²SCAN+rVV10": 0.01, "r²SCAN": 0.01, "PBEsol": 0.01, "LDA": 0.01}, "r²SCAN+rVV10": {"polarisation_normal_to_the_film_uC_per_cm2": 29.1, "anions'_mean_travel_against_the_cations_A": 0.543, "effective_charge_of_an_anion_over_that_travel_e": -1.96, "images": {"charge_switched_uC_per_cm2": [0.0, 5.6, 11.3, 16.8, 22.4, 29.3, 38.1, 51.7, 63.9, 73.0, 84.0, 92.4, 100.1], "energy_meV_per_formula_unit": [0.0, 5.5, 18.4, 31.5, 40.9, 44.8, 41.5, 37.6, 47.6, 53.2, 42.0, 22.5, 12.7], "largest_force_left_eV_per_A": 0.03}}, "top": {"r²SCAN+rVV10": {"a_b_c_A": [5.208, 5.067, 5.065], "angles_deg": [89.8, 90.5, 90.1], "volume_per_cation_site_A3": 33.41, "by_element": {"Sc": {"coordination": 6.0, "bond_A": 2.125, "bader_charge_e": 2.12}, "Hf": {"coordination": 6.3, "bond_A": 2.12, "bader_charge_e": 2.73}, "Zr": {"coordination": 6.5, "bond_A": 2.139, "bader_charge_e": 2.69}, "O": {"coordination": 3.3, "bond_A": 2.13, "bader_charge_e": -1.36}}, "mean_anion_shifts_from_fluorite_A": {"tetragonal_along_a": 0.284, "polar_along_c": -0.115, "antipolar_along_c": 0.096}, "mean_stress_in_the_plane_GPa": -1.0}, "gap_eV": {"r²SCAN+rVV10": 4.31, "HSE06": 5.44}}}, "across the cation planes": {"motion": "The threefold oxygens go on through a plane of cations, by the Pbcm structure. That moves charge the opposite way to the other two routes.", "barrier_meV_per_formula_unit": {"r²SCAN+rVV10": 151.4, "r²SCAN": 161.1, "PBEsol": 152.0, "LDA": 152.0, "HSE06": 177.8}, "polarisation_uC_per_cm2": {"r²SCAN+rVV10": 66.8, "r²SCAN": 67.8, "PBEsol": 66.5, "LDA": 66.6}, "steepest_slope_as_a_field_there_and_back_MV_per_cm": {"r²SCAN+rVV10": [17.3, 16.7], "r²SCAN": [17.8, 17.4], "PBEsol": [17.3, 17.0], "LDA": [18.3, 17.8]}, "reversed_state's_energy_meV_per_formula_unit": {"r²SCAN+rVV10": 2.6, "r²SCAN": 2.5, "PBEsol": 2.3, "LDA": 2.2}, "r²SCAN+rVV10": {"polarisation_normal_to_the_film_uC_per_cm2": 38.9, "anions'_mean_travel_against_the_cations_A": 0.704, "effective_charge_of_an_anion_over_that_travel_e": -2.02, "images": {"charge_switched_uC_per_cm2": [0.0, 7.8, 18.6, 32.2, 48.9, 67.5, 84.8, 100.9, 114.9, 125.9, 133.7], "energy_meV_per_formula_unit": [0.0, 8.8, 40.8, 88.9, 132.4, 151.3, 134.1, 91.0, 42.8, 11.3, 2.6], "largest_force_left_eV_per_A": 0.04}}, "top": {"r²SCAN+rVV10": {"a_b_c_A": [5.272, 4.994, 5.017], "angles_deg": [91.2, 90.3, 90.2], "volume_per_cation_site_A3": 33.01, "by_element": {"Sc": {"coordination": 5.4, "bond_A": 2.088, "bader_charge_e": 2.1}, "Hf": {"coordination": 6.1, "bond_A": 2.111, "bader_charge_e": 2.71}, "Zr": {"coordination": 6.1, "bond_A": 2.127, "bader_charge_e": 2.67}, "O": {"coordination": 3.1, "bond_A": 2.105, "bader_charge_e": -1.35}}, "mean_anion_shifts_from_fluorite_A": {"tetragonal_along_a": 0.348, "polar_along_c": 0.62, "antipolar_along_c": 0.62}, "mean_stress_in_the_plane_GPa": 1.1}, "gap_eV": {"r²SCAN+rVV10": 3.86, "HSE06": 4.94}}}}, "easiest_uniform_route": {"r²SCAN+rVV10": "by the tetragonal structure", "r²SCAN": "by the tetragonal structure", "PBEsol": "by the tetragonal structure", "LDA": "by the tetragonal structure", "HSE06": "by the tetragonal structure"}, "lowest_free_path_found": {"search": "PET-MAD relaxed 14 paths, towards 3 reversed states. The one that was kept, by its r²SCAN+rVV10 top, began as the route by the tetragonal structure, taken as a moving front. It has 2 high summits in PET-MAD, of which r²SCAN+rVV10 refined 1.", "barrier_meV_per_formula_unit": {"r²SCAN+rVV10": 45.0, "r²SCAN": 45.8, "PBEsol": 42.9, "LDA": 38.7, "HSE06": 43.9}, "note": "Its rows of oxygen are in step at its top, as at a saddle of uniform reversal, though a single atom can lead the motion there. That top is lower than the bands above found.", "r²SCAN+rVV10": {"barrier_eV_per_cell": 1.44, "rows_of_oxygen_at_the_top": {"under a fifth of the way": 0, "on their way": 8, "over four fifths of the way": 0}}, "top": {"r²SCAN+rVV10": {"a_b_c_A": [5.207, 5.066, 5.066], "angles_deg": [89.8, 90.5, 90.1], "volume_per_cation_site_A3": 33.41, "by_element": {"Sc": {"coordination": 6.1, "bond_A": 2.135, "bader_charge_e": 2.12}, "Hf": {"coordination": 6.5, "bond_A": 2.129, "bader_charge_e": 2.73}, "Zr": {"coordination": 6.4, "bond_A": 2.138, "bader_charge_e": 2.69}, "O": {"coordination": 3.3, "bond_A": 2.134, "bader_charge_e": -1.36}}, "mean_anion_shifts_from_fluorite_A": {"tetragonal_along_a": 0.28, "polar_along_c": -0.109, "antipolar_along_c": -0.082}, "mean_stress_in_the_plane_GPa": -0.2}, "gap_eV": {"r²SCAN+rVV10": 4.32, "HSE06": 5.47}}}, "changes": {"from": "Hf0.5Zr0.5O2 with Sc on 6.25% of the cation sites and compensating vacancies on 1.56% of the O sites, stress-free", "the barrier to uniform reversal by the tetragonal structure, in meV per formula unit": {"r²SCAN+rVV10": 1.3, "r²SCAN": 0.8, "PBEsol": 1.3, "LDA": 1.7, "HSE06": 1.4, "methods_agree_on_the_sign": "too close to tell"}, "the barrier to uniform reversal with the layers changing roles, in meV per formula unit": "Not compared, as the two cases' bands pass by different structures halfway.", "the barrier to uniform reversal across the cation planes, in meV per formula unit": {"r²SCAN+rVV10": 2.1, "r²SCAN": 1.2, "PBEsol": 1.8, "LDA": 4.0, "HSE06": 0.1, "methods_agree_on_the_sign": "too close to tell"}, "the barrier on the lowest free path found, in meV per formula unit": {"r²SCAN+rVV10": 0.8, "r²SCAN": 0.7, "PBEsol": 0.9, "LDA": 0.9, "HSE06": 0.9, "methods_agree_on_the_sign": "too close to tell"}, "the polarisation that reverses by the tetragonal structure, in μC/cm²": {"r²SCAN+rVV10": 0.0, "r²SCAN": 0.0, "PBEsol": 0.0, "LDA": 0.0, "methods_agree_on_the_sign": "too close to tell"}, "the polarisation that reverses across the cation planes, in μC/cm²": {"r²SCAN+rVV10": 0.0, "r²SCAN": -0.1, "PBEsol": -0.1, "LDA": 0.0, "methods_agree_on_the_sign": "too close to tell"}}, "r²SCAN+rVV10_structure_at_the_top_by_the_tetragonal_structure": {"cell_A": [[10.424, 0.052, -0.02], [-0.058, 10.131, -0.02], [-0.058, 0.052, 10.128]], "fractional_positions": {"Sc": "0.9894 0.0048 0.0304; 0.2496 0.5164 0.2892", "Hf": "0.9954 0.0048 0.5245; 0.0019 0.2494 0.7763; 0.9947 0.5007 0.5219; 0.0096 0.7517 0.2701; 0.2381 0.2489 0.5248; 0.2402 0.7430 0.5272; 0.5097 0.2445 0.2827; 0.5000 0.2510 0.7771; 0.5099 0.5114 0.0144; 0.4941 0.5011 0.5203; 0.5051 0.7446 0.2731; 0.7619 0.0038 0.7738; 0.7397 0.2459 0.0274; 0.7446 0.2438 0.5295; 0.7450 0.7545 0.0241", "Zr": "0.0092 0.2506 0.2707; 0.9942 0.5064 0.0297; 0.0059 0.7494 0.7784; 0.2561 0.0043 0.2750; 0.2533 0.9950 0.7690; 0.2325 0.2311 0.0102; 0.2569 0.5032 0.7773; 0.2439 0.7442 0.0280; 0.4936 0.0053 0.0237; 0.4932 0.0048 0.5263; 0.5050 0.7532 0.7674; 0.7598 0.0033 0.2761; 0.7543 0.5020 0.2764; 0.7592 0.5062 0.7739; 0.7480 0.7469 0.5226", "O": "0.1406 0.1169 0.1477; 0.1044 0.1206 0.3961; 0.1446 0.1152 0.6440; 0.1019 0.1160 0.8966; 0.1104 0.3669 0.1284; 0.1556 0.3696 0.3870; 0.0857 0.3580 0.6276; 0.1569 0.3568 0.8710; 0.1433 0.6211 0.1509; 0.1033 0.6243 0.4009; 0.1465 0.6129 0.6475; 0.1065 0.6129 0.8982; 0.0929 0.8635 0.1290; 0.1645 0.8654 0.3825; 0.0929 0.8633 0.6306; 0.1654 0.8525 0.8754; 0.3897 0.1531 0.1429; 0.3552 0.1378 0.3988; 0.3951 0.1311 0.6497; 0.3508 0.1231 0.8931; 0.4071 0.3936 0.3656; 0.3418 0.3826 0.6342; 0.3993 0.3756 0.9086; 0.3957 0.6107 0.1493; 0.3570 0.6435 0.4009; 0.3967 0.6265 0.6482; 0.3600 0.6287 0.8987; 0.3414 0.8892 0.1286; 0.4184 0.8970 0.3709; 0.3456 0.8806 0.6283; 0.4120 0.8867 0.8784; 0.6409 0.1188 0.1517; 0.6088 0.1156 0.4027; 0.6445 0.1218 0.6544; 0.5989 0.1318 0.9038; 0.5787 0.3668 0.1377; 0.6575 0.3616 0.3880; 0.5878 0.3651 0.6367; 0.6532 0.3794 0.8921; 0.6486 0.6199 0.1421; 0.6025 0.6132 0.3922; 0.6465 0.6176 0.6415; 0.6094 0.6302 0.8921; 0.5867 0.8598 0.1268; 0.6634 0.8555 0.3735; 0.5956 0.8661 0.6289; 0.6596 0.8764 0.8846; 0.8895 0.1399 0.1458; 0.8555 0.1333 0.3991; 0.8963 0.1325 0.6449; 0.8470 0.1441 0.8911; 0.8404 0.3894 0.1290; 0.9085 0.3877 0.3779; 0.8393 0.3867 0.6310; 0.9112 0.3934 0.8796; 0.8955 0.6355 0.1491; 0.8539 0.6297 0.3980; 0.8988 0.6311 0.6475; 0.8558 0.6383 0.8989; 0.8408 0.8893 0.1312; 0.9140 0.8882 0.3796; 0.8428 0.8900 0.6274; 0.9116 0.8935 0.8764"}}, "run_times": ["tighter r²SCAN+rVV10 relaxations of the phases in our DFT code, 6 runs (95 atoms): 59 to 382 s each on 8 vCPUs (AMD EPYC, Intel Xeon).", "one route's r²SCAN+rVV10 relaxations and elastic bands in our DFT code, with starts and steps from PET-MAD, 3 runs (95 atoms): 663 to 3,845 s each on 8 vCPUs (AMD EPYC, Intel Xeon).", "a search for paths with PET-MAD, and its r²SCAN+rVV10 saddles in our DFT code, 2 runs (95 atoms): 852 to 1,243 s each on 16 vCPUs (Intel Xeon).", "r²SCAN+rVV10 single points in our DFT code, with a search for lower electronic states and Bader charges (95 atoms): 2,702 s on 8 vCPUs (Intel Xeon).", "the phases, bands and saddle relaxed again in r²SCAN, in our DFT code, with steps from PET-MAD (95 atoms): 1,955 s on 8 vCPUs (AMD EPYC).", "tighter r²SCAN relaxations of the phases in our DFT code (95 atoms): 409 s on 8 vCPUs (Intel Xeon).", "r²SCAN single points in our DFT code, with a search for lower electronic states (95 atoms): 916 s on 8 vCPUs (Intel Xeon).", "the phases, bands and saddle relaxed again in PBEsol, in our DFT code, with steps from PET-MAD (95 atoms): 2,431 s on 8 vCPUs (Intel Xeon).", "tighter PBEsol relaxations of the phases in our DFT code (95 atoms): 303 s on 8 vCPUs (Intel Xeon).", "PBEsol single points in our DFT code, with a search for lower electronic states (95 atoms): 476 s on 8 vCPUs (Intel Xeon).", "the phases, bands and saddle relaxed again in LDA, in our DFT code, with steps from PET-MAD (95 atoms): 5,958 s on 8 vCPUs (Intel Xeon).", "tighter LDA relaxations of the phases in our DFT code (95 atoms): 127 s on 8 vCPUs (AMD EPYC).", "LDA single points in our DFT code, with a search for lower electronic states (95 atoms): 301 s on 8 vCPUs (AMD EPYC).", "HSE06 single points in our DFT code, with a search for lower electronic states (95 atoms): 3,086 s on 16 vCPUs (Intel Xeon).", "r²SCAN+rVV10 single points in our DFT code, with a search for lower electronic states and Berry phases (95 atoms): 2,374 s on 16 vCPUs (Intel Xeon).", "r²SCAN single points in our DFT code, with a search for lower electronic states and Berry phases (95 atoms): 1,727 s on 8 vCPUs (AMD EPYC).", "PBEsol single points in our DFT code, with a search for lower electronic states and Berry phases (95 atoms): 453 s on 8 vCPUs (AMD EPYC).", "LDA single points in our DFT code, with a search for lower electronic states and Berry phases (95 atoms): 674 s on 8 vCPUs (Intel Xeon)."]}